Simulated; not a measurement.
{"fragment": "Hdmap", "formula": "C5H13NO", "abbreviations": {"Hdmap": "1-dimethylamino-2-propanol, C5H13NO"}, "face": "Cu(111)", "about": "Part of a network of reactions for the thermal atomic layer deposition of Cu on itself. The slab was cut from the crystal at rev-vdW-DF2's lattice (a = 3.608 Å), and is 6.2 Å thick, with its lowest 50% of atoms held. In rev-vdW-DF2's tests of this slab with Cl, CO and an adatom, a finer k-mesh than the energies' moved an energy of adsorption by up to 0.02 eV (1.4%), a wider cell (where the site was the same) by 0.03 eV (2.2%), and more held layers by 0.04 eV (3.0%), where the percentages are of those energies' mean size.", "method": "Plane-wave PAW DFT. rev-vdW-DF2 made the structures and vibrations, from starts that learned potentials proposed, and r²SCAN+rVV10, optB88-vdW and RPBE are single points on those structures. optB88-vdW is close kin to rev-vdW-DF2, so their agreement shows little, and RPBE has no dispersion, so it binds large fragments too weakly. A star marks what is adsorbed. Each fragment is alone in its cell on a clean face, where a film that grows is crowded and rough. Energies are electronic, with no zero-point energy unless they say so. The slab is Cu64, with its lowest 32 atoms held, in a cell of 0.90 nm² by 25 Å, with a dipole correction. Its k-mesh is 2×2 shifted for structures and 4×4 shifted for energies, which are extrapolated from a Gaussian smearing of 0.2 eV. Each energy had a search for lower electronic states. rev-vdW-DF2's also tested for a magnet, and the other methods have spin only where it found one. Free molecules and solids were relaxed in rev-vdW-DF2 too, in cells and meshes of their own, and each method has one cutoff for them and the slab. Atoms count as bonded within 1.22 times the sum of their covalent radii plus 0.1 Å, and hollows of different stacking aren't told apart. Wavenumbers are with the slab held still, so by the reduced mass the stretch of a bond to one of its atoms is too low, by up to about half where that atom is much the lighter.", "search": "The learned potential PET-MAD relaxed 112 starts, which were made by docking it at random sites. It then tried 96 changes to the lowest. Another learned potential relaxed 144 more starts. DFT relaxed 5 of the proposed structures.", "known_errors": ["Against 9 binding energies of H, O and small molecules on Ru, Rh and Ir, derived from measurements, the mean absolute error was 0.33 eV (29% of the mean size) in rev-vdW-DF2, 0.49 (43%) in r²SCAN+rVV10, 0.33 (29%) in optB88-vdW and 0.29 (25%) in RPBE. In rev-vdW-DF2, all of them were too strong. RPBE's error is mostly that of NH₃ and two alkanes, which it binds too weakly or not at all. In rev-vdW-DF2, 7 differences between them of over 0.2 eV (0.61 on average) were 25% off, and 100% had the right sign. So rev-vdW-DF2 missed our pass mark (0.2 eV and 25%, with differences under 50% off and 85% right in sign). Trends between faces are barely tested. No measured case had a halogen, a precursor or a large ligand, or was on Mo or a compound.", "A random 75 early fragments were searched again, about three times as hard and from another seed. In rev-vdW-DF2 that found a state over 0.1 eV lower (3% of a mean formation energy) in 6 of them, by at most 0.8 eV. The larger ones among them had had about 50 to 65 starts on PET-MAD, where later ones have 112."], "adsorption_energy_eV": {"reaction": "Hdmap(g) → Hdmap*", "rev-vdW-DF2": -0.78, "r²SCAN+rVV10": -1.07, "optB88-vdW": -0.94, "RPBE": 0.55, "range": "1.62 eV, 194% of their mean size (0.29 eV without RPBE)", "signs": "differ, but only by RPBE's"}, "formation_energy_eV": {"reaction": "5 CH4(g) + H2O(g) + NH3(g) → Hdmap* + 6 H2(g)", "rev-vdW-DF2": 3.73, "r²SCAN+rVV10": 4.01, "optB88-vdW": 3.55, "RPBE": 6.19, "range": "2.64 eV, 60% of their mean size (0.46 eV without RPBE)", "signs": "agree"}, "desorption": {"about": "Whole, by detailed balance with an ideal gas, assuming that every collision sticks with no barrier, on 15 sites a nm². It may react sooner. The adsorbate's atoms vibrate harmonically on a rigid slab, with imaginary modes and those under 50 cm⁻¹ raised to that, which understates the entropy of what is loosely bound.", "°C": [200, 300, 400], "rev-vdW-DF2_zero_point_change_on_adsorbing_eV": 0.0, "free_energy_of_adsorption_at_10_Pa_eV": {"rev-vdW-DF2": [0.53, 0.8, 1.06], "r²SCAN+rVV10": [0.25, 0.51, 0.77], "optB88-vdW": [0.38, 0.65, 0.91]}, "log10_rate_constant_per_s": {"rev-vdW-DF2": [9.6, 10.9, 11.8], "r²SCAN+rVV10": [6.5, 8.4, 9.6], "optB88-vdW": [8.0, 9.5, 10.6], "range": [3.1, 2.5, 2.2]}, "unbound_at_this_structure_or_too_weakly_bound_for_a_rate_in": ["RPBE"]}, "in_rev-vdW-DF2": {"bonded": "N to 1 Cu", "bonds_to_the_slab_Å": {"N12–Cu(s)": [2.28]}, "own_bonds_Å": {"C1–C5": 1.52, "C5–O7": 1.43, "C5–C9": 1.52, "C9–N12": 1.49, "N12–C13": 1.48, "N12–C17": 1.48}, "bader_charge_e": 0.04, "bader_charges_e": {"C1": 0.01, "C5": 0.49, "O7": -1.05, "C9": 0.3, "N12": -0.92, "C13": 0.29, "C17": 0.29}, "work_function_eV": {"clean": 5.02, "with_it": 4.09}, "d_band_centre_of_the_bonded_atoms_when_clean_eV": -2.44, "largest_move_of_a_slab_atom_Å": 0.27, "wavenumbers_cm-1": "29 49 55 63 93 118 170 181 216 254 270 301 316 330 346 436 438 494 515 808 843 886 925 983 1002 1050 1066 1079 1093 1141 1159 1190 1217 1253 1290 1329 1350 1371 1385 1400 1408 1416 1426 1429 1431 1438 1443 2644 2861 2871 2888 2919 2955 2964 2969 2989 2994 3005 3042 3653", "poses_and_their_eV_above_it_on_the_structures_mesh": [["N to 1 Cu", 0.0], ["O to 1 Cu", 0.05]], "structure_Å": "C1 0.00 0.00 3.43; H2 0.14 0.32 4.47; H3 0.09 0.87 2.77; H4 -1.02 -0.39 3.32; C5 1.02 -1.07 3.06; H6 0.88 -1.34 1.98; O7 0.85 -2.24 3.86; H8 -0.02 -2.63 3.65; C9 2.44 -0.55 3.24; H10 2.48 0.48 2.85; H11 2.66 -0.52 4.32; N12 3.53 -1.30 2.55; C13 4.79 -0.63 2.93; H14 5.64 -1.14 2.45; H15 4.93 -0.67 4.03; H16 4.78 0.42 2.60; C17 3.60 -2.70 3.01; H18 2.71 -3.25 2.70; H19 3.68 -2.75 4.11; H20 4.49 -3.17 2.56; Cu(s) 3.42 -1.26 0.27"}, "run_times": ["a search for a fragment's poses with the learned potential PET-MAD (84 atoms): 718 s on 16 vCPUs (AMD EPYC).", "relaxations with a learned potential, and not DFT (84 atoms): 13 s on one shared H100.", "rev-vdW-DF2 relaxation of a slab, 6 runs (64 to 84 atoms): 33 to 350 s each on 16 vCPUs (AMD EPYC, Intel Xeon).", "rev-vdW-DF2 single point on a slab, with a search for lower electronic states, 4 runs (64 to 84 atoms): 22 to 1,176 s each on 16 vCPUs (AMD EPYC, Intel Xeon).", "r²SCAN+rVV10 single point on a slab, with a search for lower electronic states, 2 runs (64 to 84 atoms): 210 to 355 s each on 16 vCPUs (AMD EPYC, Intel Xeon).", "optB88-vdW single point on a slab, with a search for lower electronic states, 2 runs (64 to 84 atoms): 62 to 73 s each on 16 vCPUs (AMD EPYC, Intel Xeon).", "RPBE single point on a slab, with a search for lower electronic states, 2 runs (64 to 84 atoms): 50 to 61 s each on 16 vCPUs (AMD EPYC).", "rev-vdW-DF2 force constants of an adsorbate by finite differences in the DFT code, 4 runs (84 atoms): 472 to 1,662 s each on 16 vCPUs (AMD EPYC, Intel Xeon)."]}